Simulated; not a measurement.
{"formula": "Hf3Zr2Ni2", "space_group": "C2/m", "property": "electric field gradients and quadrupole couplings", "method": {"name": "r²SCAN", "program": "our DFT code", "known_error": "In our tests on 74 crystals, 83 quadrupole couplings of various elements lay typically 10% from the measured ones, and within 25% four times in five, though small ones can be far off."}, "notes": ["The gradients are for atoms at rest. Vzz is the tensor's principal value of largest size. A coupling is the size of eQVzz/h, for the isotope's tabulated quadrupole moment Q (Stone, IAEA, INDC(NDS)-0833, 2021). A site's number counts its element's sites in the structure's order.", "Spin–orbit coupling is left out, which can move the gradients at and beside Hf. In our tests it moved some heavy elements' by next to nothing, and Bi's in Bi₂Se₃ by over half.", "The gradient at Ni is less sure than the known error says. In our repeats of gradients over 0.3 × 10²¹ V/m² that passed our other checks, our DFT code's and VASP's sizes differed by over a quarter at 17 of 48 sites of Ni and 12 of 44 of Ir, against 4% of all others."], "caution": "Some of these results are doubtful; see the notes after them.", "values": {"sites": {"Hf1": {"Vzz_1e21_V_per_m2": -10.3, "asymmetry": 0.59, "Vzz_axis": "at 40° to its shortest bond (to Ni)", "isotope": "177Hf", "quadrupole_coupling_size_MHz": 841, "highest_NQR_line_MHz": 174}, "Hf2": {"Vzz_1e21_V_per_m2": -7.26, "asymmetry": 0.15, "Vzz_axis": "at 63° to its shortest bond (to Ni)", "isotope": "177Hf", "quadrupole_coupling_size_MHz": 592, "highest_NQR_line_MHz": 126}, "Zr": {"Vzz_1e21_V_per_m2": 2.59, "asymmetry": 0.7, "isotope": "91Zr", "quadrupole_coupling_size_MHz": 11.0, "highest_NQR_line_MHz": 3.06}, "Ni": {"Vzz_1e21_V_per_m2": 4.87, "asymmetry": 0.7, "isotope": "61Ni", "quadrupole_coupling_size_MHz": 19.1, "highest_NQR_line_MHz": 10.3}}}, "structure": {"cell": {"a": 11.077, "b": 3.27, "c": 8.157, "beta": 114.65}, "sites": [["Hf", "2a", 0, 0, 0], ["Hf", "4i", 0.114, 0, 0.442], ["Zr", "4i", 0.3417, 0, 0.1856], ["Ni", "4i", 0.339, 0, 0.771]], "relaxed_in": "r²SCAN", "starting_structure": "a calculated one from the Alexandria database"}, "ground_state": {"method": "r²SCAN", "program": "our DFT code", "energy_above_hull_meV_per_atom": 33, "magnetic_order": "none"}, "notes_on_the_results": {"notes": ["At Zr and Ni, a coarser mesh of k-points may change the gradient by up to a quarter, or by 0.04 × 10²¹ V/m² where it is small."]}, "run_times": {"this_property": ["Our DFT code, r²SCAN single point with electric field gradients, 2 runs (7 atoms): 28 s (1,458 k-points) and 60 s (2,904 k-points) on 16 vCPUs (AMD EPYC)."]}}